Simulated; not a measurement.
{"formula": "MgNi3C", "space_group": "Pm-3m", "property": "the elastic constants, and the bulk, shear and Young's moduli, in a hybrid", "method": {"name": "small strains in a hybrid, starting from the crystal as relaxed in HSEsol", "program": "dft", "run_in": "HSEsol", "in_general": "The crystal is strained slightly along each independent direction, in the hybrid that relaxed it and its own magnetic order. Each cell's atoms are relaxed on a coarse k-mesh, and r²SCAN's change of stress on a fine one corrects for that, except in a magnetic or correlated insulator, or where a strain nearly closes r²SCAN's gap. The moduli are Hill's means at 0 K. The DFT code relaxes the crystal and each strained cell's atoms, and gives the stresses. Our own scripts combine them and fit the constants.", "caveats": ["Those differ slightly, which adds to the error of any difference between the runs, and can by itself fail a check."]}, "caution": "Some of these results are doubtful; see the notes after them.", "values": {"bulk_modulus_in_GPa": null, "shear_modulus_in_GPa": null, "Young's_modulus_in_GPa": null}, "structure": {"cell": {"a": 3.745}, "sites": [["Mg", "1a", 0, 0, 0], ["Ni", "3c", 0, 0.5, 0.5], ["C", "1b", 0.5, 0.5, 0.5]], "relaxed_in": "HSEsol", "starting_structure": "a calculated one from the Materials Project"}, "notes_on_the_results": {"notes": ["There are no reliable elastic constants in HSEsol. A strained cell lies 25.7 meV per atom lower than it would if its stress were linear in the strain, so the stresses give no reliable elastic constants. That can happen where a strain lets an open shell's orbitals or spins settle into another state, or where the crystal is near an instability.", "A linear fit to the stresses all the same gives, in GPa, C₁₁ = 207, C₁₂ = 148, C₄₄ = 53.9 (atoms relaxed under strains of about 2%). Hill's mean of those gives a bulk modulus of 168 GPa and a shear modulus of 42.1 GPa. These numbers may be far off, and don't count as results."]}, "run_times": {"this_calculation": ["r²SCAN relaxation in a fixed cell for the elastic constants, 4 runs (5 atoms, 18×18×18 k-mesh, spin-polarised, 1 step): 12 to 65 s each on 16 vCPUs (AMD EPYC), summing to 2.6 min.", "HSEsol relaxation in a fixed cell for the elastic constants, 3 runs (5 atoms, 256 k-points, spin-polarised, 1 step): 36 s to 3.0 min each on 16 vCPUs, summing to 6.3 min.", "r²SCAN single point for the elastic constants, 10 runs (5 atoms, spin-polarised): from 4 s (256 k-points) to 9 s (500 k-points) on 4 vCPUs (AMD EPYC), summing to 67 s.", "r²SCAN single point for the elastic constants, 2 runs (5 atoms, 18×18×18 k-mesh, spin-polarised): 34 to 42 s each on 4 vCPUs (AMD EPYC).", "r²SCAN single point for the elastic constants, 4 runs (5 atoms, 18×18×18 k-mesh, spin-polarised): 52 to 75 s each on 16 vCPUs (AMD EPYC), summing to 3.9 min.", "HSEsol single point for the elastic constants, 2 runs (5 atoms, 500 k-points, spin-polarised): 5.5 to 6.3 min each on 16 vCPUs.", "Together these used 6.7 vCPU-hours."]}}